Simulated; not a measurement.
{"formula": "Pb2Cu(OH)4Cl2", "space_group": "P4mm", "property": "effective masses", "method": {"name": "r²SCAN+rVV10 without spin–orbit coupling or phonons, as the bare bands' conductivity masses, averaged over each edge's carriers at 300 K", "program": "The DFT code and BoltzTraP2 26.3.1", "known_error": "We have no test on magnets or on bands as narrow as its electrons', whose masses depend strongly on the functional, and whose real carriers often hop as small polarons."}, "notes": ["A carrier's mass is the harmonic mean over directions.", "The distance to the next band is the least at one k-point, among the states within 0.1 eV of the edge.", "Spin–orbit coupling on its heavy atoms can change the masses markedly.", "The moments are held in their order, which a real crystal may have lost at 300 K. Another order, even of nearly the same energy, can halve or double a heavy mass.", "Values are capped at 50 mₑ. A heavier mass is only rough, and the interpolation's noise can make it far too light.", "The remaining notes are on the crystal's structure and ground state.", "r²SCAN binds monovalent Cu in oxides too weakly against divalent Cu and the metal, by about 0.1 eV for each Cu atom in our test against measurement. So it makes Cu₂O unstable against CuO and Cu, though the real one is stable. r²SCAN binds monovalent Cu in halides too weakly against divalent Cu and the metal, by 0.3 to 0.5 eV for each Cu atom in our tests against measurement. So it makes the real CuCl, CuBr and CuI unstable, and halides with less Cu too stable.", "Without a U, the gap in r²SCAN+rVV10 of a compound with moments on an open d shell can be several times too narrow.", "r²SCAN+rVV10 can choose the wrong magnetic order, or give one to a crystal that really has none."], "caution": "Some of these results are doubtful; see the notes after them.", "structure": {"cell": {"a": 5.838, "c": 5.455}, "sites": [["Pb", "2c", 0.5, 0, 0], ["Cu", "1a", 0, 0, 0.3008], ["O", "4d", 0.235, 0.235, 0.2415], ["H", "4d", 0.3, 0.3, 0.3902], ["Cl", "1a", 0, 0, 0.7623], ["Cl", "1b", 0.5, 0.5, 0.6938]], "relaxed_in": "r²SCAN+rVV10", "starting_structure": "a measured one from the Crystallography Open Database"}, "values": {"electron_mass_mₑ": 16, "electron_masses_by_direction_mₑ": {"in the ab plane": 17, "along c": 15}, "electron_density_of_states_mass_mₑ": 13, "effective_density_of_conduction_states_at_300_K_per_cm3": 1.2e+21, "distance_to_the_next_conduction_band_of_its_spin_eV": 1.02, "hole_mass_mₑ": 1.9, "hole_masses_by_direction_mₑ": {"in the ab plane": "over 50", "along c": 0.64}, "hole_density_of_states_mass_mₑ": 9.3, "effective_density_of_valence_states_at_300_K_per_cm3": 7.2e+20, "distance_to_the_next_valence_band_of_its_spin_eV": 0.33}, "ground_state": {"method": "r²SCAN+rVV10", "program": "dft", "energy_above_hull_meV_per_atom": 5, "magnetic_order": "antiferromagnetic"}, "notes_on_the_results": {"notes": ["Holes: 56 mₑ in the ab plane and 0.64 along c, with a harmonic mean of 1.89. Their density-of-states mass, with all bands and valleys, is 9.35 mₑ. At the edge's own wavevector, the next band of its spin lies 0.50 eV lower. Among the states within 0.1 eV of the edge, that vertical distance falls to about 0.33 eV.", "The gap of these bands, 1.58 eV, is well under HSE06's, 3.82, but HSE06 can overstate the gaps of such compounds, so either may be the nearer.", "The magnetic cell is twice as large as the crystal's primitive cell. That folds the bands, so the next band can be the same one, brought from another wavevector."]}, "run_times": {"this_property": ["r²SCAN+rVV10 single point with band energies, 6 runs (26 atoms, 5×5×5 k-mesh, spin-polarised): from 13 s (bands at 2 k-points) to 1.9 min (bands at 320 k-points) on 16 vCPUs (AMD EPYC), summing to 6.4 min.", "BoltzTraP2, band interpolation and Boltzmann transport (26 atoms, 6 bands, 354 irreducible k-points): 5 s on 4 vCPUs (AMD EPYC).", "Together these used 1.7 vCPU-hours."]}}